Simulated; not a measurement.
{"material": "amorphous SiO₂/largely crystalline HfO₂ with an oxide layer of 75% Gd and 25% Dy", "family": "dipole layers between amorphous silica and largely crystalline hafnia", "design": {"dopant": "Dy", "codopant": "Gd", "share": 75}, "added_cations_1e14_per_cm2": {"Dy": 1.81, "Gd": 5.44}, "method": "Learned potentials made this structure. NEP89 quenched the two films, and PET-MAD relaxed them, and then, with every mass set to 25 u, melted the middle of the stack at 5000 K, held it at 3200 K for 4.5 ps, cooled it to 1400 K in 9 ps and then to 100 K, and relaxed it. r²SCAN in VASP at 420 eV (PAW, Γ point, dipole correction) then relaxed it for up to 12 steps, towards 0.12 eV/Å. Atoms tagged 0 stayed where the potentials put them, and those tagged 2 moved as one body. A threshold shift is the vacuum step of a blank, which is the same stack with a layer of HfO₂, less this stack's. The learned potential is poor for open 4f shells, so it melted Y in place of Dy, and only the DFT relaxation tells the two apart. There Dy is trivalent, with its 4f electrons held in the core, so their levels are left out of the gap. The learned potential is poor for open 4f shells, so it melted Y in place of Gd, and only the DFT relaxation tells the two apart. There Gd is trivalent, with its 4f electrons held in the core, so their levels are left out of the gap. Our DFT code has no PAW file of Eu, Gd or Yb with 4f in the core, so VASP calculated these cells. The undoped ones are our DFT code's.", "check_against_measurements": "This method missed its check: for six elements, differences between mean shifts were 0.32 V off, where 0.25 was allowed and predicting no change gives 0.44. That supports a large change's direction, and not its size. The other quantities are unchecked. Measured with Dy alone, in other stacks: about −0.25 V from a 1 nm cap, of which an unknown share reached the interface (Van Elshocht et al., Journal of Vacuum Science and Technology B 27, 209, 2009). Measured with Gd alone, in other stacks: about −0.35 V from a cap of unknown dose, though +0.11 V without the gate's silicon overlayer (Caraveo-Frescas et al., Applied Physics Letters, 2012).", "limits": "There is no silicon channel, gate metal or fixed charge, and the layer was put at the interface by hand. The potentials have no explicit long-range electrostatics. PET-MAD's energies favour large dipoles more than r²SCAN's do, so it probably exaggerates differences between layers. The slab's free faces can set its gap. The melt's height is fixed by an assumed volume for each oxide, which the added thickness mostly repeats.", "note": "This is one small glass. Its step scatters from glass to glass by 0.6 to 1.2 V, depending on the layer, so only the mean of many is a prediction. A state's shares are of its weight inside VASP's PAW spheres, and another division would give other shares.", "caution": "Some of these results are doubtful; see the notes after them.", "zero_of_the_shifts": "The blank only adds HfO₂ to HfO₂, which should shift nothing, yet its vacuum step lies 0.26 ± 0.05 V from that of the stack with no layer, for an unknown cause. So the zero of these shifts is unsure by about that much, and those from the blank were mostly more negative than the measured ones.", "threshold_shift_of_all_cells_V": {"mean": -0.475, "standard_error": 0.069, "cells": 128, "mean_from_the_stack_with_no_layer": -0.21}, "r2SCAN": {"vacuum_step_hafnia_less_silica_eV": -0.659, "slab_gap_eV": 3.578, "highest_filled_state_shares": {"Si": 0.0, "O": 0.94, "Hf": 0.06, "Gd": 0.0, "Dy": 0.0}, "lowest_empty_state_shares": {"Si": 0.0, "O": 0.17, "Hf": 0.66, "Gd": 0.09, "Dy": 0.08}, "threshold_shift_V": -1.207, "largest_force_left_eV_per_angstrom": 0.068, "dopants": {"Dy": {"effective_coordination_number": 5.19, "oxygen_bond_angstrom": 2.272, "share_of_its_oxygens_on_Si": 0.27, "share_of_its_oxygens_on_Hf": 0.64}, "Gd": {"effective_coordination_number": 5.12, "oxygen_bond_angstrom": 2.282, "share_of_its_oxygens_on_Si": 0.61, "share_of_its_oxygens_on_Hf": 0.39}}, "Si_O_Si_bridges": 39, "oxygens_on_one_Si": 18, "O_O_bonds": 0}, "structure_from_the_learned_potentials": {"cell_angstrom": [10.5, 10.5, 29.0], "elements": "Si O O O O Si O Si O O O O O O O O Si O O O O Si Si O Si Si Si Si O O O O O O O O O Si O O O Si Si O O O Si O Si Si Si Si O O Si O O O O O O O Si Si O O Si Si O Si O O O O O O O Hf O O O O O O Hf Hf Hf Hf Hf Hf Hf O O Hf Hf Hf Hf Hf Hf Hf Hf Hf Hf O O O O O Hf O O O Hf O O Hf O O O O O O O O O O O O O Hf O O Hf O O O O O Hf O O O O O Gd O O O O O Dy Gd Gd O O O Gd O Gd Gd O O Dy O", "tags": "00000110011001011111111110001000100000011011111001110100100101001111111022111212111212111222212111111221221221112122111222122212221122221112211211111111111111111111", "positions_angstrom": [[9.438, 1.567, 7.196], [3.667, 6.087, 7.356], [10.252, 8.343, 5.576], [7.912, 2.169, 7.349], [0.241, 3.894, 8.477], [9.529, 9.588, 11.648], [7.472, 1.263, 13.827], [0.986, 3.529, 7.104], [6.335, 0.138, 7.11], [6.282, 5.834, 11.789], [5.359, 8.181, 11.375], [3.45, 8.221, 8.879], [4.907, 9.695, 5.219], [1.55, 2.231, 10.422], [9.073, 8.654, 8.075], [4.745, 0.09, 10.415], [0.397, 4.482, 16.87], [6.526, 1.792, 11.417], [1.214, 5.845, 10.148], [2.21, 8.098, 16.443], [10.025, 9.221, 13.161], [6.124, 6.981, 10.635], [7.073, 5.656, 13.204], [10.452, 3.536, 18.142], [10.427, 5.114, 9.517], [6.342, 1.71, 7.466], [2.511, 9.424, 8.289], [1.383, 8.343, 5.779], [7.981, 10.076, 11.741], [2.467, 2.821, 7.226], [5.47, 8.047, 7.159], [5.261, 2.635, 6.65], [8.199, 4.512, 13.048], [9.355, 0.16, 6.415], [1.267, 4.969, 6.43], [10.402, 2.577, 6.34], [9.43, 6.233, 8.816], [3.481, 10.419, 5.63], [10.253, 1.352, 8.59], [1.771, 10.312, 9.385], [5.241, 6.43, 9.39], [2.72, 5.62, 6.109], [4.595, 9.565, 11.676], [9.51, 4.468, 10.71], [5.843, 1.981, 8.969], [4.41, 7.746, 15.08], [2.606, 2.643, 11.607], [7.583, 8.795, 5.83], [6.082, 9.27, 6.295], [5.26, 1.639, 10.401], [2.839, 7.332, 15.117], [8.949, 7.673, 9.346], [2.229, 6.995, 5.345], [10.437, 0.325, 11.119], [9.071, 9.065, 6.486], [2.196, 9.582, 5.06], [10.22, 2.979, 12.812], [1.453, 8.596, 7.385], [3.56, 4.339, 5.442], [7.465, 7.526, 9.955], [3.37, 10.364, 7.271], [9.751, 8.342, 10.62], [4.518, 7.212, 8.168], [3.714, 2.834, 6.129], [3.114, 9.256, 12.115], [0.026, 5.674, 12.869], [6.98, 0.638, 12.44], [9.652, 4.363, 12.311], [2.446, 1.636, 12.883], [0.724, 0.97, 9.839], [7.746, 7.089, 13.63], [3.457, 1.497, 5.2], [0.273, 9.773, 21.913], [3.778, 1.999, 22.121], [8.686, 3.26, 20.252], [2.199, 3.08, 20.179], [10.417, 1.107, 19.086], [7.276, 0.527, 23.502], [3.773, 3.201, 18.151], [7.272, 9.772, 21.915], [9.184, 8.559, 15.972], [7.31, 3.766, 18.046], [4.9, 0.612, 17.374], [5.524, 6.933, 23.933], [7.287, 4.739, 19.915], [3.776, 0.525, 23.501], [9.086, 7.32, 17.724], [7.221, 9.632, 19.751], [2.022, 7.214, 18.593], [2.025, 8.364, 22.398], [9.025, 3.117, 22.417], [9.023, 4.491, 23.887], [2.026, 1.677, 23.937], [7.706, 4.131, 16.002], [5.525, 8.363, 22.397], [0.411, 9.743, 19.796], [1.732, 2.394, 18.435], [5.621, 2.304, 18.202], [5.393, 7.209, 18.611], [3.634, 4.633, 19.827], [3.295, 9.881, 17.058], [7.274, 5.783, 23.512], [3.774, 5.784, 23.512], [2.087, 5.839, 19.973], [9.024, 6.932, 23.933], [5.523, 9.738, 23.864], [1.796, 3.626, 16.582], [2.022, 4.491, 23.886], [5.526, 3.115, 22.418], [5.718, 8.508, 20.244], [3.634, 5.903, 18.061], [7.204, 1.006, 18.954], [0.274, 5.783, 23.511], [0.237, 8.381, 18.329], [3.773, 4.523, 21.932], [0.276, 0.527, 23.501], [0.476, 6.032, 17.354], [5.762, 2.996, 16.189], [0.465, 0.932, 14.907], [0.274, 4.525, 21.931], [5.524, 4.492, 23.886], [7.275, 4.525, 21.931], [8.405, 6.07, 16.235], [0.275, 2.002, 22.122], [9.028, 9.736, 23.866], [2.023, 6.933, 23.931], [5.573, 3.206, 20.094], [3.775, 7.247, 22.116], [0.274, 7.246, 22.114], [9.025, 8.362, 22.398], [8.373, 6.19, 19.207], [2.125, 0.432, 18.219], [2.027, 3.116, 22.418], [9.026, 1.675, 23.939], [7.274, 7.246, 22.115], [7.277, 2.001, 22.123], [5.544, 10.349, 12.845], [5.928, 6.122, 16.995], [8.864, 2.244, 18.558], [5.528, 1.676, 23.94], [2.026, 9.738, 23.866], [5.458, 5.755, 19.956], [9.042, 8.987, 20.177], [3.77, 9.772, 21.913], [1.121, 2.891, 14.322], [3.841, 8.426, 18.332], [2.402, 4.092, 12.313], [2.758, 5.706, 15.011], [7.186, 8.362, 18.064], [3.379, 0.028, 15.173], [4.294, 4.826, 16.27], [9.894, 7.259, 14.372], [1.992, 6.171, 12.062], [1.93, 8.552, 20.206], [8.456, 2.127, 16.506], [4.079, 2.607, 10.907], [1.778, 10.134, 13.613], [1.747, 7.763, 13.934], [5.462, 0.848, 15.083], [6.614, 7.703, 15.51], [9.937, 4.191, 15.591], [6.79, 9.846, 15.548], [8.893, 0.244, 15.261], [6.309, 5.089, 14.551]]}, "structure_after_r2SCAN": {"cell_angstrom": [10.5, 10.5, 29.0], "elements": "Si O O O O Si O Si O O O O O O O O Si O O O O Si Si O Si Si Si Si O O O O O O O O O Si O O O Si Si O O O Si O Si Si Si Si O O Si O O O O O O O Si Si O O Si Si O Si O O O O O O O Hf O O O O O O Hf Hf Hf Hf Hf Hf Hf O O Hf Hf Hf Hf Hf Hf Hf Hf Hf Hf O O O O O Hf O O O Hf O O Hf O O O O O O O O O O O O O Hf O O Hf O O O O O Hf O O O O O Gd O O O O O Dy Gd Gd O O O Gd O Gd Gd O O Dy O", "tags": "00000110011001011111111110001000100000011011111001110100100101001111111022111212111212111222212111111221221221112122111222122212221122221112211211111111111111111111", "positions_angstrom": [[9.438, 1.567, 7.196], [3.667, 6.087, 7.356], [10.252, 8.343, 5.576], [7.912, 2.169, 7.349], [0.241, 3.894, 8.477], [9.514, 9.526, 11.632], [7.501, 1.142, 13.773], [0.986, 3.529, 7.104], [6.335, 0.138, 7.11], [6.294, 5.711, 11.713], [5.372, 8.074, 11.379], [3.45, 8.221, 8.879], [4.907, 9.695, 5.219], [1.533, 2.203, 10.408], [9.073, 8.654, 8.075], [4.801, -0.005, 10.35], [0.332, 4.316, 16.796], [6.525, 1.735, 11.397], [1.2, 5.806, 10.147], [2.153, 7.924, 16.361], [9.959, 9.138, 13.153], [6.137, 6.901, 10.606], [7.068, 5.502, 13.136], [10.405, 3.338, 18.045], [10.407, 5.104, 9.508], [6.342, 1.71, 7.466], [2.511, 9.424, 8.289], [1.383, 8.343, 5.779], [7.966, 10.008, 11.644], [2.467, 2.821, 7.226], [5.47, 8.047, 7.159], [5.261, 2.635, 6.65], [8.203, 4.368, 12.992], [9.355, 0.16, 6.415], [1.267, 4.969, 6.43], [10.402, 2.577, 6.34], [9.43, 6.233, 8.816], [3.481, 10.419, 5.63], [10.253, 1.352, 8.59], [1.768, 10.302, 9.381], [5.239, 6.391, 9.359], [2.72, 5.62, 6.109], [4.608, 9.471, 11.614], [9.461, 4.443, 10.663], [5.852, 1.963, 8.96], [4.376, 7.668, 15.007], [2.626, 2.555, 11.57], [7.583, 8.795, 5.83], [6.082, 9.27, 6.295], [5.276, 1.559, 10.371], [2.82, 7.21, 15.032], [8.941, 7.66, 9.334], [2.229, 6.995, 5.345], [10.446, 0.255, 11.118], [9.071, 9.065, 6.486], [2.196, 9.582, 5.06], [10.214, 2.822, 12.67], [1.453, 8.596, 7.385], [3.56, 4.339, 5.442], [7.456, 7.497, 9.927], [3.37, 10.364, 7.271], [9.755, 8.285, 10.61], [4.518, 7.212, 8.168], [3.714, 2.834, 6.129], [3.119, 9.167, 12.022], [0.067, 5.486, 12.849], [6.985, 0.558, 12.386], [9.648, 4.234, 12.247], [2.486, 1.534, 12.834], [0.707, 0.942, 9.84], [7.752, 6.928, 13.566], [3.457, 1.497, 5.2], [0.212, 9.555, 21.756], [3.716, 1.781, 21.964], [8.631, 3.066, 20.122], [2.138, 2.868, 20.041], [10.343, 0.903, 18.942], [7.215, 0.308, 23.344], [3.721, 3.018, 18.03], [7.211, 9.554, 21.757], [9.11, 8.406, 15.938], [7.255, 3.571, 17.947], [4.838, 0.434, 17.31], [5.463, 6.715, 23.775], [7.226, 4.535, 19.786], [3.714, 0.307, 23.343], [9.03, 7.16, 17.667], [7.16, 9.433, 19.613], [1.967, 7.027, 18.485], [1.963, 8.146, 22.24], [8.964, 2.899, 22.26], [8.962, 4.273, 23.729], [1.964, 1.458, 23.78], [7.637, 3.996, 15.93], [5.463, 8.145, 22.24], [0.363, 9.559, 19.659], [1.678, 2.204, 18.308], [5.571, 2.119, 18.103], [5.335, 6.998, 18.504], [3.569, 4.437, 19.696], [3.255, 9.705, 16.997], [7.212, 5.565, 23.354], [3.712, 5.566, 23.354], [2.022, 5.628, 19.838], [8.962, 6.714, 23.775], [5.462, 9.52, 23.707], [1.757, 3.512, 16.499], [1.961, 4.273, 23.729], [5.464, 2.897, 22.261], [5.674, 8.291, 20.106], [3.584, 5.728, 17.96], [7.16, 0.806, 18.836], [0.213, 5.564, 23.353], [0.201, 8.2, 18.215], [3.711, 4.305, 21.775], [0.214, 0.308, 23.343], [0.407, 5.868, 17.264], [5.712, 2.834, 16.105], [0.443, 0.846, 14.864], [0.212, 4.306, 21.773], [5.463, 4.273, 23.728], [7.214, 4.307, 21.774], [8.354, 5.916, 16.183], [0.213, 1.784, 21.964], [8.966, 9.518, 23.708], [1.962, 6.714, 23.773], [5.516, 2.993, 19.974], [3.713, 7.029, 21.958], [0.212, 7.028, 21.956], [8.963, 8.144, 22.24], [8.29, 6.0, 19.104], [2.063, 0.24, 18.138], [1.965, 2.897, 22.26], [8.964, 1.457, 23.782], [7.213, 7.028, 21.957], [7.215, 1.783, 21.965], [5.545, 10.265, 12.777], [5.879, 5.885, 16.9], [8.809, 2.049, 18.448], [5.466, 1.458, 23.782], [1.964, 9.52, 23.708], [5.398, 5.532, 19.822], [8.978, 8.784, 19.998], [3.708, 9.554, 21.755], [1.102, 2.814, 14.241], [3.802, 8.232, 18.228], [2.447, 3.992, 12.287], [2.76, 5.584, 14.875], [7.108, 8.158, 17.934], [3.309, -0.123, 15.128], [4.228, 4.638, 16.187], [9.896, 7.096, 14.352], [2.063, 6.091, 12.048], [1.871, 8.356, 20.072], [8.408, 1.975, 16.414], [4.078, 2.505, 10.851], [1.744, 10.029, 13.538], [1.726, 7.652, 13.85], [5.404, 0.73, 15.007], [6.602, 7.574, 15.462], [9.865, 4.044, 15.518], [6.763, 9.736, 15.482], [8.875, 0.111, 15.199], [6.283, 4.924, 14.457]]}, "notes_on_the_results": {"known_limit": "Where our DFT code holds a lanthanide's 4f shell in the core, it uses pslibrary's PAW files with an added f projector. That projector was set by agreement with VASP, so a repeat in VASP isn't wholly independent. "}, "run_times": ["melt and quench of 2 cells with the learned potential PET-MAD, 64 runs (164 atoms): 1,963 to 4,196 s each on 4 vCPUs (AMD EPYC, Intel Xeon).", "r²SCAN relaxation in VASP, 128 runs (164 atoms): 984 to 3,728 s each on 16 vCPUs (AMD EPYC, Intel Xeon).", "HSE06 single point in VASP, 4 runs (164 atoms): 1,331 to 1,927 s each on 16 vCPUs (AMD EPYC, Intel Xeon)."]}